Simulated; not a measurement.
{"formula": "Rh2IrAu", "space_group": "P4/mmm", "property": "Mössbauer parameters", "of": {"nucleus": "197Au"}, "method": {"name": "r²SCAN", "program": "dft", "known_error": "Those of linear gold(I) were 11 to 38% too small, and those of square-planar gold(III) up to 1.9 mm/s off, most of all where the measured one is near zero."}, "notes": ["Spin–orbit coupling is left out, which can move the gradients at and beside Ir and Au. In our tests it moved some heavy elements' by next to nothing, and Bi's in Bi₂Se₃ by over half."], "structure": {"cell": {"a": 2.747, "c": 7.828}, "sites": [["Rh", "2g", 0, 0, 0.2319], ["Ir", "1c", 0.5, 0.5, 0], ["Au", "1d", 0.5, 0.5, 0.5]], "relaxed_in": "r²SCAN", "starting_structure": "a calculated one from the Alexandria database"}, "values": {"sites": {"Au": {"isomer_shift_mm_per_s": null, "quadrupole_splitting_mm_per_s": 0.61, "Vzz_1e21_V_per_m2": 5.77, "asymmetry": 0, "Vzz_axis": "along c"}}}, "ground_state": {"method": "r²SCAN", "program": "dft", "energy_above_hull_meV_per_atom": 72, "magnetic_order": "none"}, "notes_on_the_results": {"notes": ["The parameters are for atoms at rest. Velocities are for the γ ray of 77.3 keV. The splitting has the sign of eQVzz, for the ground level's tabulated quadrupole moment Q of +547 mb (Stone, IAEA, INDC(NDS)-0833, 2021).", "At Au the isomer shift comes out as +1.07 mm/s.", "By Löwdin's projections in the DFT code, Au's d orbitals hold 9.67 electrons, and dxy + dx²−y² − (dxz + dyz)/2 − dz² is +0.03, with z along the axis of Vzz. These counts move charge from anions to cations, so they compare only between sites with like neighbours, and to about 0.03 electron. A positive imbalance makes Vzz more positive, but uneven p orbitals, which aren't counted, often outweigh it.", "The isomer shift is against a source in Pt, from the density at the nucleus by a straight line that is fitted to the measured shifts of 12 sites. It misses those by nearly a fifth of their range, so the shift isn't given as a value."]}, "run_times": {"this_property": ["r²SCAN single point with electric field gradients (4 atoms, 16,820 k-points): 1.8 min on 4 vCPUs (Intel Xeon).", "r²SCAN single point with electric field gradients on a coarser k-mesh as a check (4 atoms, 6,776 k-points): 26 s on 4 vCPUs (Intel Xeon).", "r²SCAN single point (4 atoms, 3,468 k-points): 28 s on 4 vCPUs (Intel Xeon).", "Together these used 11 vCPU-minutes."]}}